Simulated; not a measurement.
{"formula": "Ta", "space_group": "Im-3m", "property": "the elastic constants, and the bulk, shear and Young's moduli", "method": {"name": "small strains, starting from the crystal as relaxed in vdW-DF-cx", "program": "VASP 6.6.1", "run_in": "vdW-DF-cx", "as_run": ["VASP strained the relaxed crystal, in vdW-DF-cx."], "in_general": "The cell is strained slightly along each independent direction, its atoms are relaxed, and the elastic constants are read from the stresses, in the ground state's own method and magnetic order. The moduli are Hill's means for a dense polycrystal at 0 K. They say how a perfect crystal gives at first, and nothing of when it yields or breaks. Our DFT code, VASP or ABINIT gives the forces and stresses, and our own scripts fit the constants to them. Outside our DFT code they also relax the atoms, and they correct VASP's stress for its cutoff."}, "notes": ["VASP strained the relaxed crystal, in vdW-DF-cx."], "values": {"bulk_modulus_in_GPa": 209, "shear_modulus_in_GPa": 67, "Young's_modulus_in_GPa": 181}, "structure": {"cell": {"a": 3.283}, "sites": [["Ta", "2a", 0, 0, 0]], "relaxed_in": "vdW-DF-cx", "starting_structure": "a measured one from the Crystallography Open Database"}, "notes_on_the_results": {"notes": ["Elastic constants in GPa (atoms relaxed under strains of about 2%): C₁₁ = 284, C₁₂ = 172, C₄₄ = 75.0.", "A polycrystal, by Hill's mean: bulk modulus 209 GPa, shear modulus 66.9 GPa, Young's modulus 181 GPa, Poisson's ratio 0.36."]}, "run_times": {"this_calculation": ["The learned potential PET-OMat, finite-difference Hessian to precondition DFT's relaxation, 2 runs (1 atom): 1 s each on 4 vCPUs (AMD EPYC).", "VASP, vdW-DF-cx relaxation in a fixed cell for the elastic constants, 2 runs (1 atom, 29×29×29 k-mesh, 1 step): 83 s to 1.8 min each on 16 vCPUs (AMD EPYC).", "Together these used 51 vCPU-minutes."]}}